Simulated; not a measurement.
{"formula": "Pd2Se3", "space_group": "C2/m", "property": "relaxed structure and formation energy", "method": {"name": "r²SCAN", "program": "dft", "known_error": "On compounds other than oxides and halides in our tests, it missed measured formation enthalpies by 0.06 eV per atom and volumes by 1.6% on average. Its competing phases and elements may have used any of our builds. Put on one zero, their energies agreed within 0.13 meV per atom in nine of ten, but about one magnetic run in fifty ended in another state."}, "notes": ["The hull is built from a list of measured and predicted phases of these elements, in the same method. Most of those were relaxed by a learned potential and then loosely by DFT, which in a few left the potential's cell as it was.", "In our tests the cohesive energies of 22 transition metals missed by 0.4 eV per atom on average, and a compound carries its elements' errors in proportion.", "The states at the Fermi level are averaged over about 0.1 eV.", "A label such as Pd1 counts that element's sites, in the structure's order.", "The formation energy is relative to fcc Pd (ferromagnetic in r²SCAN, unlike the real metal; the moments lower that metal by about 10 meV per Pd atom) and trigonal Se."], "values": {"formation_energy_eV_per_atom": -0.277, "energy_above_hull_meV_per_atom": 74, "cohesive_energy_eV_per_atom": 3.43, "band_gap_eV": 0.0, "states_at_fermi_level_per_eV_per_atom": 0.55, "unenhanced_sommerfeld_coefficient_mJ_per_K2_per_mol_of_atoms": 1.3, "density_g_per_cm3": 6.91, "volume_Å3_per_atom": 21.62, "magnetic_order": "none", "dimensions_of_bonding": 3, "is_polar": false, "nearest_neighbours_Å": {"Pd–Se": 2.48}, "neighbours": {"Pd1": "6 Se (4 at 2.48 and 2 at 2.71 Å) [PdSe₆ octahedron, angles 85 to 95°]", "Pd2": "6 Se (2 at 2.56 and 4 at 2.66 Å) [PdSe₆ octahedron, angles 84 to 96°]", "Pd3": "6 Se (2 at 2.50, 2 at 2.53 and 2 at 2.61 Å) [PdSe₆ octahedron, angles 83 to 96°]", "Se1": "4 Pd (2 at 2.53, 1 at 2.56 and 1 at 2.71 Å)", "Se2": "4 Pd at 2.48 to 2.66 Å"}, "shortest_distances_of_other_pairs_Å": {"Pd–Pd": 3.67}, "lowest_mixture_of_other_formulas": [{"formula": "PdSe2", "space_group": "Pbca", "share_of_atoms": 0.6, "formation_energy_eV_per_atom": -0.325, "structure_is_from": "the Materials Project"}, {"formula": "PdSe", "space_group": "P4_2/m", "share_of_atoms": 0.4, "formation_energy_eV_per_atom": -0.389, "structure_is_from": "the Materials Project"}], "energy_above_that_mixture_meV_per_atom": 74}, "structure": {"cell": {"a": 6.439, "b": 11.13, "c": 6.416, "beta": 109.9}, "sites": [["Pd", "2a", 0, 0, 0], ["Pd", "2d", 0, 0.5, 0.5], ["Pd", "4g", 0, 0.3352, 0], ["Se", "4i", 0.2722, 0, 0.7575], ["Se", "8j", 0.2468, 0.16, 0.2207]], "relaxed_in": "r²SCAN", "before_relaxation": {"source": "a calculated one from the Open Quantum Materials Database", "space_group": "C2/m", "cell": {"a": 6.515, "b": 11.231, "c": 6.487, "beta": 110.47}, "sites": [["Pd", "2a", 0, 0, 0], ["Pd", "2d", 0, 0.5, 0.5], ["Pd", "4g", 0, 0.3349, 0], ["Se", "4i", 0.2771, 0, 0.7589], ["Se", "8j", 0.2489, 0.1587, 0.217]]}}, "notes_on_the_results": {"notes": ["DFT reaches this structure both by itself and after a learned potential has taken the relaxation's first steps. No distortion of lower symmetry was looked for, except any that an order of spins or orbitals brings, so the crystal may be unstable against one.", "Through their 6 Se, Pd1 and Pd3 each share edges with 8 Pd, and corners with 2 Pd (Pd–Se–Pd 171 to 175°). Through its 6 Se, Pd2 shares edges with 6 Pd, and corners with 6 Pd (Pd–Se–Pd 171 to 175°).", "Another structure of this formula, one from OQMD in space group Pmmn, lies 64 meV per atom below the crystal. That structure has a formation energy of −0.341 eV per atom and 24.9 Å³ per atom, and is listed with 10 atoms in its primitive cell. On its own mesh of k-points, that structure's gap is 0.3 eV in r²SCAN (a full calculation, which looks between those k-points, may find it up to 1 eV narrower, or closed).", "No lower state came from starting with parallel or opposed spins."]}, "run_times": {"relaxation_and_ground_state": ["The learned potential PET-MAD, first guess at the structure, which DFT may not use (10 atoms): 12 s on 4 vCPUs (Intel Xeon).", "r²SCAN single point, 3 runs (10 atoms): from 9 s (180 k-points, light settings) to 18 s (36 k-points, spin-polarised) on 4 vCPUs, summing to 43 s.", "r²SCAN single point, 10 runs: from 9 s (10 atoms, 8×8×8 k-mesh) to 16 s (20 atoms, 90 k-points, spin-polarised, light settings) on 16 vCPUs, summing to 2.4 min.", "r²SCAN relaxation, 3 runs (10 atoms): from 11 s (80 k-points, 6 steps) to 21 s (192 k-points, 7 steps) on 16 vCPUs (Intel Xeon), summing to 49 s.", "r²SCAN single point with band energies (10 atoms, 6×6×6 k-mesh, bands at 282 k-points): 32 s on 16 vCPUs (Intel Xeon).", "Together these used 63 vCPU-minutes."]}}